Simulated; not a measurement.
{"subject": "A step of wet etching: the Si–O bond of SiF₃–OAl(OH)₂(H₂O), attacked in water by F⁻, with 3 further water molecules", "context": "The cluster is a free molecule that stands for one site of a silicate of Al, with no lattice to hold it. A metal starts with at most four neighbours here, fewer than it has in many solids, and so may react far more easily than its film. Its levels include its uptake of water, which is taken to be fast, so they aren't like for like with a nonmetal's. It can take up only the case's own few waters, which it shares with any second metal, so it may still have too few. The etchant is met in ammonium fluoride and buffered HF. Clusters and etchants are crossed systematically, so this needn't be a workable etch, and one step's rate isn't a film's etch rate.", "cluster_smiles": "[OH][Al]([OH])(<-[OH2])[O:2][Si:1](F)(F)F", "etchant_smiles": "[F-:3]", "numbered_atoms": "1 is the centre, 2 leaves it, and 3 or an atom like it attacks. Protons on N, O, S and halogens are free to move, so the names are of the starting forms.", "total_charge": -1, "method": {"search": "A learned potential (OrbMol-v2), with a correction for the solvent that we fitted to DFT, searched at random for the complexes, intermediates and saddles, with protons passing directly or by way of the other molecules. It kept only paths on which the named etchant breaks the named bond, though a water may bind the centre too, and which leave the cluster's other bonds whole. So an attack by another of the molecules, on another bond or on a capping group may be faster. It also left out structures with a further bridge to a metal, which can be much lower. Most of that search ran on a quicker network that we taught to copy the potential, which then refined the lowest. A second search tried more of the waters on each metal, and other ways of sharing them and their protons, at the minima and saddles of the likelier paths, and a third did so again at those that then seemed to decide the barrier. DFT converged those that seemed clearly lower, and ωB97M-V chose among them. B3LYP-D4 binds each of a metal's ligands about 10 kJ/mol more weakly than ωB97M-V. That, and its liking for H₃O⁺, were then allowed for in choosing those forms, the paths and the side wells. All structures are closed shells, so no path by way of radicals, or of the solid's own electrons and holes, was searched.", "structures_and_vibrations": "B3LYP-D4 in PySCF, in a C-PCM continuum of water with SMD's radii (but at least 2 Å for metals), then converged the lowest candidates, followed each saddle downhill to both its ends by relaxations in short steps, and gave the vibrations, by differences of its forces. Its basis is def2-SVP on H to F, and def2-TZVP on heavier atoms without the main groups' f functions, with diffuse functions on N, chalcogens and halogens. Every structure, vibration and energy here is from DFT or beyond. ", "energies": "Final energies are single points by PySCF, in the def2-TZVPD basis with density fitting, in SMD's continuum of water at 25 °C, with SMD18's radii for Br and I and at least 2 Å for each metal. Elements past Kr have def2's scalar-relativistic core potentials, and there is no other relativity, no spin–orbit coupling and no counterpoise correction. The second continuum is C-PCM, with 1.2 times the van der Waals radii (1.32 Å for H, and at least 2.4 Å for metals) and no surface tensions. The values in a vacuum are on the same structures. There most ions with two or more negative charges don't bind their last electrons, which only the basis holds in. CCSD(T) is a composite estimate of its basis limit in a vacuum, with ωB97M-V's solvation energy added: Hartree–Fock in quadruple zeta, MP2's correlation extrapolated from triple and quadruple zeta (both by PySCF), and Psi4's DLPNO-CCSD(T) less its local MP2 in triple zeta, with its normal cut-offs, but for a tight one on pairs and looser ones on triples. The bases are jun-cc-pV(n+d)Z for H, B to F and Al to Cl, cc-pwCVnZ for the d block, and aug-cc-pwCVnZ less its highest diffuse shell for the heavier p block, with core potentials from Cu on. The d block's outer cores and the heavier p block's d shells are correlated, and other cores are frozen. On 14 small reactions of ours, the local approximation was 0.014 eV (0.6% of their mean size) from canonical CCSD(T) on average, and at most 0.04 eV (3%), and bound every complex a little too weakly.", "charges_and_bond_orders": "Charges, Wiberg's bond orders (both in intrinsic atomic orbitals) and frontier levels are ωB97M-V's in SMD. Atoms are numbered by their lines in that point's own structure, and angles are in degrees.", "free_energies": "A free energy adds to each method's energy the zero-point and thermal terms of a rigid rotor and harmonic oscillator, with Grimme's free-rotor entropy for soft modes, at 1 mol/L. Each state is the lowest arrangement that was found for it, with no symmetry number or entropy of conformers, so values are for one bond. Changes of conformer and of hydrogen bonds, the moves of protons away from an intermediate's centre or within the reactants' and products' complexes, and a metal's uptake of water are all taken to be fast.", "barriers_and_rates": "The barrier is the largest rise in free energy along the path, from the separate reactants, their complex, or any intermediate that is reached before that rise's top. B3LYP-D4, with estimated thermal terms, judges which minima off the path are so reached. But where such a minimum seemed deep enough to raise the barrier, and its way in lay within about 30 kJ/mol of that top, ωB97M-V at 25 °C settles it for all methods. Every method's barrier is along the path that is lowest by ωB97M-V, which needn't be its own lowest. Rates are Eyring's, with no tunnelling or recrossing. The continuum is that of pure water at 25 °C at every temperature, which is a rough stand-in for a hot or concentrated bath, and its own entropy is counted in the energy. Bringing molecules together costs a gas's entropy here, so a barrier from the separate reactants probably grows too fast with temperature, by roughly 15 kJ/mol in 100 K, and these rates give no reliable activation energy."}, "known_errors": "These calculations missed their check against measurements, in every method. On 31 measured rates of molecules in water, ωB97M-V's barriers are 13 kJ/mol (17%) off on average, which is over a hundredfold in rate. It orders 49 of 53 clearly different pairs of molecules' rates rightly, but its differences are about as far off as the measured ones are large. Against 19 etch rates of Si, Ge and their compounds, each taken as one site's barrier, it's 27 kJ/mol (30%) off, and orders only 16 of 21 clear pairs rightly, so it doesn't predict selectivities. Its 22 activation energies are 30 kJ/mol (51%) too low on average. No molecule tested an oxidation, fluoride's attack on Si, or any bond of Si or Ge but Si–O, and nothing tested HfO₂, ZrO₂, a low-k film or any III–V compound but AlN. For Si–O bonds, ωB97M-V's barriers are 13 kJ/mol (19%) too high on average for four methylsiloxanes with H₃O⁺ and OH⁻, but 30 (30%) too low against six etch rates of silica. In our own tests, three new searches in place of the one, with an earlier and less thorough way of following them up, moved 102 barriers by 4 kJ/mol (6%) on average, 13 of them by over 10, and by at most 26. Converging and vibrating the structures again in a triple-zeta basis on every atom moved 21 smaller cases' barriers by 1.2 kJ/mol (1.4%) on average, and by at most 4. The forces leave out the grid's response. Adding it, on a finer grid, moved 34 structures' free energies by 0.3 kJ/mol on average (0.4% of a typical barrier), and by at most 3.", "separate_reactants": {"about": "The zero of every level is the cluster alone at 1 mol/L, and the etchant together with its waters at 1 mol/L, each in the continuum. Its metal has taken up no more water there, so the other levels include any that it then binds.", "cluster": {"centre": "Si6", "centre's_charge": 2.13, "centre's_neighbours": [{"atoms": "Si6–O5", "group": "O(Al), which leaves", "length_ang": 1.558, "bond_order": 0.89, "charge": -1.06, "hydrogen_bonds_accepted": 0}, {"atoms": "Si6–F7", "group": "F", "length_ang": 1.594, "bond_order": 0.65, "charge": -0.57, "hydrogen_bonds_accepted": 0, "angle_from_the_leaving_atom": 113}, {"atoms": "Si6–F8", "group": "F", "length_ang": 1.595, "bond_order": 0.64, "charge": -0.57, "hydrogen_bonds_accepted": 0, "angle_from_the_leaving_atom": 114}, {"atoms": "Si6–F9", "group": "F", "length_ang": 1.594, "bond_order": 0.65, "charge": -0.57, "hydrogen_bonds_accepted": 0, "angle_from_the_leaving_atom": 113}], "highest_filled_eV": -11.06, "lowest_empty_eV": 0.412, "imaginary_modes_counted_as_real_per_cm": ["29i"]}, "etchant_with_its_waters": {"molecules": "F⁻ + 3 H₂O", "highest_filled_eV": -11.043, "imaginary_modes_counted_as_real_per_cm": ["44i"]}}, "mechanism": "associative: the centre takes a new group, and the bond breaks afterwards", "lowest_path_found": [{"point": "the reactants' complex", "molecules": "AlSiH₄O₄F₃ + F⁻ + 3 H₂O", "free_energy_at_25_C_kJ_per_mol": {"ωB97M-V": -13.5, "PBE0-D3(BJ)": -21.8, "r²SCAN-D4": -26.9, "LC-ωPBE-D3(BJ)": -12.7, "ωB97M-V in C-PCM": -31.7}, "energy_without_thermal_terms_by_ωB97M-V_kJ_per_mol": -83.1, "centre": "Si6", "centre's_charge": 2.11, "centre's_neighbours": [{"atoms": "Si6–O5", "group": "O(Al), which leaves", "length_ang": 1.559, "bond_order": 0.9, "charge": -1.06, "hydrogen_bonds_accepted": 0}, {"atoms": "Si6–F7", "group": "F", "length_ang": 1.595, "bond_order": 0.65, "charge": -0.57, "hydrogen_bonds_accepted": 0, "angle_from_the_leaving_atom": 113}, {"atoms": "Si6–F8", "group": "F", "length_ang": 1.595, "bond_order": 0.64, "charge": -0.57, "hydrogen_bonds_accepted": 0, "angle_from_the_leaving_atom": 115}, {"atoms": "Si6–F9", "group": "F", "length_ang": 1.596, "bond_order": 0.64, "charge": -0.57, "hydrogen_bonds_accepted": 0, "angle_from_the_leaving_atom": 113}]}, {"point": "saddle 1", "what": "Between the two ends of its descents, Si6–F10 forms.", "unstable_mode_per_cm": "144i", "that_mode_mostly_changes": ["Si6–F10"], "free_energy_at_25_C_kJ_per_mol": {"ωB97M-V": -1.1, "PBE0-D3(BJ)": -2.8, "r²SCAN-D4": -12.4, "LC-ωPBE-D3(BJ)": 6.2, "ωB97M-V in C-PCM": -20.1}, "energy_without_thermal_terms_by_ωB97M-V_kJ_per_mol": -82.3, "centre": "Si6", "centre's_charge": 2.07, "centre's_neighbours": [{"atoms": "Si6–O5", "group": "O(Al), which leaves", "length_ang": 1.576, "bond_order": 0.86, "charge": -1.07, "hydrogen_bonds_accepted": 0}, {"atoms": "Si6–F7", "group": "F", "length_ang": 1.604, "bond_order": 0.63, "charge": -0.58, "hydrogen_bonds_accepted": 0, "angle_from_the_leaving_atom": 120}, {"atoms": "Si6–F8", "group": "F", "length_ang": 1.604, "bond_order": 0.63, "charge": -0.58, "hydrogen_bonds_accepted": 0, "angle_from_the_leaving_atom": 120}, {"atoms": "Si6–F9", "group": "F", "length_ang": 1.633, "bond_order": 0.59, "charge": -0.61, "hydrogen_bonds_accepted": 0, "angle_from_the_leaving_atom": 103}, {"atoms": "Si6–F10", "group": "F", "length_ang": 2.323, "bond_order": 0.18, "charge": -0.65, "hydrogen_bonds_accepted": 2, "angle_from_the_leaving_atom": 85}], "other_imaginary_modes_counted_as_real_per_cm": ["24i"]}, {"point": "intermediate 1", "what": "an adduct", "molecules": "AlSiH₄O₄F₄⁻ + 3 H₂O", "free_energy_at_25_C_kJ_per_mol": {"ωB97M-V": -29.1, "PBE0-D3(BJ)": -28.8, "r²SCAN-D4": -37.6, "LC-ωPBE-D3(BJ)": -23.0, "ωB97M-V in C-PCM": -42.0}, "energy_without_thermal_terms_by_ωB97M-V_kJ_per_mol": -117.6, "centre": "Si6", "centre's_charge": 2.03, "centre's_neighbours": [{"atoms": "Si6–O5", "group": "O(Al), which leaves", "length_ang": 1.61, "bond_order": 0.78, "charge": -1.08, "hydrogen_bonds_accepted": 0}, {"atoms": "Si6–F7", "group": "F", "length_ang": 1.726, "bond_order": 0.49, "charge": -0.63, "hydrogen_bonds_accepted": 1, "angle_from_the_leaving_atom": 94}, {"atoms": "Si6–F8", "group": "F", "length_ang": 1.644, "bond_order": 0.58, "charge": -0.61, "hydrogen_bonds_accepted": 0, "angle_from_the_leaving_atom": 121}, {"atoms": "Si6–F9", "group": "F", "length_ang": 1.638, "bond_order": 0.59, "charge": -0.6, "hydrogen_bonds_accepted": 0, "angle_from_the_leaving_atom": 119}, {"atoms": "Si6–F10", "group": "F", "length_ang": 1.736, "bond_order": 0.48, "charge": -0.62, "hydrogen_bonds_accepted": 1, "angle_from_the_leaving_atom": 94}]}, {"point": "saddle 2", "what": "Between the two ends of its descents, H23 moves from O13 to O5.", "unstable_mode_per_cm": "377i", "that_mode_mostly_changes": ["O13–H23", "O5–H23"], "free_energy_at_25_C_kJ_per_mol": {"ωB97M-V": -13.6, "PBE0-D3(BJ)": -18.0, "r²SCAN-D4": -28.3, "LC-ωPBE-D3(BJ)": -10.1, "ωB97M-V in C-PCM": -30.7}, "energy_without_thermal_terms_by_ωB97M-V_kJ_per_mol": -90.8, "centre": "Si6", "centre's_charge": 2.06, "centre's_neighbours": [{"atoms": "Si6–O5", "group": "OH(Al), which leaves", "length_ang": 1.677, "bond_order": 0.63, "charge": -0.94, "hydrogen_bonds_accepted": 0}, {"atoms": "Si6–F7", "group": "F", "length_ang": 1.684, "bond_order": 0.53, "charge": -0.64, "hydrogen_bonds_accepted": 0, "angle_from_the_leaving_atom": 91}, {"atoms": "Si6–F8", "group": "F", "length_ang": 1.634, "bond_order": 0.6, "charge": -0.6, "hydrogen_bonds_accepted": 0, "angle_from_the_leaving_atom": 121}, {"atoms": "Si6–F9", "group": "F", "length_ang": 1.635, "bond_order": 0.6, "charge": -0.6, "hydrogen_bonds_accepted": 0, "angle_from_the_leaving_atom": 120}, {"atoms": "Si6–F10", "group": "F", "length_ang": 1.693, "bond_order": 0.51, "charge": -0.62, "hydrogen_bonds_accepted": 0, "angle_from_the_leaving_atom": 91}], "other_changing_bonds": [{"atoms": "O5–H23", "length_ang": 1.146, "bond_order": 0.47}, {"atoms": "O13–H23", "length_ang": 1.291, "bond_order": 0.35}]}, {"point": "intermediate 2", "what": "an adduct", "molecules": "AlSiH₄O₄F₄⁻ + 3 H₂O", "free_energy_at_25_C_kJ_per_mol": {"ωB97M-V": -21.0, "PBE0-D3(BJ)": -20.7, "r²SCAN-D4": -31.0, "LC-ωPBE-D3(BJ)": -15.7, "ωB97M-V in C-PCM": -36.6}, "energy_without_thermal_terms_by_ωB97M-V_kJ_per_mol": -104.5, "centre": "Si6", "centre's_charge": 2.07, "centre's_neighbours": [{"atoms": "Si6–O5", "group": "OH(Al), which leaves", "length_ang": 1.693, "bond_order": 0.6, "charge": -0.88, "hydrogen_bonds_accepted": 0}, {"atoms": "Si6–F7", "group": "F", "length_ang": 1.675, "bond_order": 0.54, "charge": -0.64, "hydrogen_bonds_accepted": 0, "angle_from_the_leaving_atom": 90}, {"atoms": "Si6–F8", "group": "F", "length_ang": 1.689, "bond_order": 0.51, "charge": -0.61, "hydrogen_bonds_accepted": 0, "angle_from_the_leaving_atom": 88}, {"atoms": "Si6–F9", "group": "F", "length_ang": 1.629, "bond_order": 0.61, "charge": -0.59, "hydrogen_bonds_accepted": 0, "angle_from_the_leaving_atom": 121}, {"atoms": "Si6–F10", "group": "F", "length_ang": 1.629, "bond_order": 0.61, "charge": -0.59, "hydrogen_bonds_accepted": 0, "angle_from_the_leaving_atom": 121}]}, {"point": "saddle 3", "what": "Between the two ends of its descents, Si6–O13 forms.", "unstable_mode_per_cm": "81i", "that_mode_mostly_changes": ["Si6–O13"], "free_energy_at_25_C_kJ_per_mol": {"ωB97M-V": -9.0, "PBE0-D3(BJ)": -3.8, "r²SCAN-D4": -16.2, "LC-ωPBE-D3(BJ)": -0.9, "ωB97M-V in C-PCM": -26.4}, "energy_without_thermal_terms_by_ωB97M-V_kJ_per_mol": -88.8, "centre": "Si6", "centre's_charge": 2.06, "centre's_neighbours": [{"atoms": "Si6–O5", "group": "OH(Al), which leaves", "length_ang": 1.72, "bond_order": 0.57, "charge": -0.88, "hydrogen_bonds_accepted": 0}, {"atoms": "Si6–F7", "group": "F", "length_ang": 1.666, "bond_order": 0.55, "charge": -0.63, "hydrogen_bonds_accepted": 0, "angle_from_the_leaving_atom": 89}, {"atoms": "Si6–F8", "group": "F", "length_ang": 1.678, "bond_order": 0.52, "charge": -0.6, "hydrogen_bonds_accepted": 0, "angle_from_the_leaving_atom": 86}, {"atoms": "Si6–F9", "group": "F", "length_ang": 1.625, "bond_order": 0.6, "charge": -0.6, "hydrogen_bonds_accepted": 0, "angle_from_the_leaving_atom": 108}, {"atoms": "Si6–F10", "group": "F", "length_ang": 1.643, "bond_order": 0.59, "charge": -0.6, "hydrogen_bonds_accepted": 0, "angle_from_the_leaving_atom": 146}, {"atoms": "Si6–O13", "group": "OH₂", "length_ang": 3.036, "bond_order": 0.05, "charge": -0.82, "hydrogen_bonds_accepted": 0, "angle_from_the_leaving_atom": 73}]}, {"point": "intermediate 3", "what": "an adduct", "molecules": "AlSiH₆O₅F₄⁻ + 2 H₂O", "free_energy_at_25_C_kJ_per_mol": {"ωB97M-V": -30.1, "PBE0-D3(BJ)": -24.9, "r²SCAN-D4": -37.3, "LC-ωPBE-D3(BJ)": -25.2, "ωB97M-V in C-PCM": -46.1}, "energy_without_thermal_terms_by_ωB97M-V_kJ_per_mol": -118.6, "centre": "Si6", "centre's_charge": 2.0, "centre's_neighbours": [{"atoms": "Si6–O5", "group": "OH(Al), which leaves", "length_ang": 1.859, "bond_order": 0.42, "charge": -0.85, "hydrogen_bonds_accepted": 0}, {"atoms": "Si6–F7", "group": "F", "length_ang": 1.685, "bond_order": 0.53, "charge": -0.64, "hydrogen_bonds_accepted": 0, "angle_from_the_leaving_atom": 88}, {"atoms": "Si6–F8", "group": "F", "length_ang": 1.687, "bond_order": 0.51, "charge": -0.65, "hydrogen_bonds_accepted": 0, "angle_from_the_leaving_atom": 88}, {"atoms": "Si6–F9", "group": "F", "length_ang": 1.679, "bond_order": 0.52, "charge": -0.64, "hydrogen_bonds_accepted": 0, "angle_from_the_leaving_atom": 89}, {"atoms": "Si6–F10", "group": "F", "length_ang": 1.684, "bond_order": 0.53, "charge": -0.64, "hydrogen_bonds_accepted": 0, "angle_from_the_leaving_atom": 179}, {"atoms": "Si6–O13", "group": "OH₂", "length_ang": 1.837, "bond_order": 0.44, "charge": -0.72, "hydrogen_bonds_accepted": 0, "angle_from_the_leaving_atom": 89}]}, {"point": "saddle 4", "what": "Between the two ends of its descents, H16 moves from O13 to O4.", "unstable_mode_per_cm": "584i", "that_mode_mostly_changes": ["O4–H16", "O13–H16"], "free_energy_at_25_C_kJ_per_mol": {"ωB97M-V": -26.5, "PBE0-D3(BJ)": -24.0, "r²SCAN-D4": -37.4, "LC-ωPBE-D3(BJ)": -23.1, "ωB97M-V in C-PCM": -42.8}, "energy_without_thermal_terms_by_ωB97M-V_kJ_per_mol": -108.8, "note": "By ωB97M-V, with the thermal terms, it lies under a neighbouring minimum, and so is no barrier from that side.", "centre": "Si6", "centre's_charge": 1.99, "centre's_neighbours": [{"atoms": "Si6–O5", "group": "OH(Al), which leaves", "length_ang": 1.852, "bond_order": 0.43, "charge": -0.86, "hydrogen_bonds_accepted": 0}, {"atoms": "Si6–F7", "group": "F", "length_ang": 1.682, "bond_order": 0.53, "charge": -0.64, "hydrogen_bonds_accepted": 0, "angle_from_the_leaving_atom": 177}, {"atoms": "Si6–F8", "group": "F", "length_ang": 1.685, "bond_order": 0.53, "charge": -0.64, "hydrogen_bonds_accepted": 0, "angle_from_the_leaving_atom": 90}, {"atoms": "Si6–F9", "group": "F", "length_ang": 1.707, "bond_order": 0.49, "charge": -0.62, "hydrogen_bonds_accepted": 1, "angle_from_the_leaving_atom": 88}, {"atoms": "Si6–F10", "group": "F", "length_ang": 1.689, "bond_order": 0.52, "charge": -0.65, "hydrogen_bonds_accepted": 0, "angle_from_the_leaving_atom": 88}, {"atoms": "Si6–O13", "group": "OH₂", "length_ang": 1.822, "bond_order": 0.47, "charge": -0.78, "hydrogen_bonds_accepted": 0, "angle_from_the_leaving_atom": 87}], "other_changing_bonds": [{"atoms": "O4–H16", "length_ang": 1.223, "bond_order": 0.4}, {"atoms": "O13–H16", "length_ang": 1.192, "bond_order": 0.43}]}, {"point": "intermediate 4", "what": "an adduct", "molecules": "AlSiH₆O₅F₄⁻ + 2 H₂O", "free_energy_at_25_C_kJ_per_mol": {"ωB97M-V": -21.9, "PBE0-D3(BJ)": -18.1, "r²SCAN-D4": -29.9, "LC-ωPBE-D3(BJ)": -17.0, "ωB97M-V in C-PCM": -35.3}, "energy_without_thermal_terms_by_ωB97M-V_kJ_per_mol": -113.9, "centre": "Si6", "centre's_charge": 1.98, "centre's_neighbours": [{"atoms": "Si6–O5", "group": "OH(Al), which leaves", "length_ang": 1.903, "bond_order": 0.39, "charge": -0.86, "hydrogen_bonds_accepted": 0}, {"atoms": "Si6–F7", "group": "F", "length_ang": 1.688, "bond_order": 0.53, "charge": -0.65, "hydrogen_bonds_accepted": 0, "angle_from_the_leaving_atom": 177}, {"atoms": "Si6–F8", "group": "F", "length_ang": 1.697, "bond_order": 0.52, "charge": -0.65, "hydrogen_bonds_accepted": 0, "angle_from_the_leaving_atom": 85}, {"atoms": "Si6–F9", "group": "F", "length_ang": 1.708, "bond_order": 0.48, "charge": -0.62, "hydrogen_bonds_accepted": 1, "angle_from_the_leaving_atom": 88}, {"atoms": "Si6–F10", "group": "F", "length_ang": 1.698, "bond_order": 0.51, "charge": -0.65, "hydrogen_bonds_accepted": 0, "angle_from_the_leaving_atom": 88}, {"atoms": "Si6–O13", "group": "OH", "length_ang": 1.761, "bond_order": 0.54, "charge": -0.87, "hydrogen_bonds_accepted": 1, "angle_from_the_leaving_atom": 89}]}, {"point": "saddle 5", "what": "Between the two ends of its descents, Si6–O5 breaks.", "unstable_mode_per_cm": "73i", "that_mode_mostly_changes": ["O5–Si6"], "free_energy_at_25_C_kJ_per_mol": {"ωB97M-V": 0.4, "PBE0-D3(BJ)": 3.7, "r²SCAN-D4": -7.2, "LC-ωPBE-D3(BJ)": 9.0, "ωB97M-V in C-PCM": -14.5}, "energy_without_thermal_terms_by_ωB97M-V_kJ_per_mol": -84.9, "centre": "Si6", "centre's_charge": 2.04, "centre's_neighbours": [{"atoms": "Si6–O5", "group": "OH(Al), which leaves", "length_ang": 2.937, "bond_order": 0.06, "charge": -0.96, "hydrogen_bonds_accepted": 0}, {"atoms": "Si6–F7", "group": "F", "length_ang": 1.634, "bond_order": 0.58, "charge": -0.61, "hydrogen_bonds_accepted": 0, "angle_from_the_leaving_atom": 177}, {"atoms": "Si6–F8", "group": "F", "length_ang": 1.647, "bond_order": 0.58, "charge": -0.61, "hydrogen_bonds_accepted": 0, "angle_from_the_leaving_atom": 72}, {"atoms": "Si6–F9", "group": "F", "length_ang": 1.69, "bond_order": 0.51, "charge": -0.61, "hydrogen_bonds_accepted": 1, "angle_from_the_leaving_atom": 87}, {"atoms": "Si6–F10", "group": "F", "length_ang": 1.684, "bond_order": 0.53, "charge": -0.64, "hydrogen_bonds_accepted": 0, "angle_from_the_leaving_atom": 84}, {"atoms": "Si6–O13", "group": "OH", "length_ang": 1.694, "bond_order": 0.65, "charge": -0.87, "hydrogen_bonds_accepted": 1, "angle_from_the_leaving_atom": 75}]}, {"point": "the products' complex", "molecules": "SiHOF₄⁻ + AlH₅O₄ + 2 H₂O", "free_energy_at_25_C_kJ_per_mol": {"ωB97M-V": -17.4, "PBE0-D3(BJ)": -17.8, "r²SCAN-D4": -25.6, "LC-ωPBE-D3(BJ)": -10.4, "ωB97M-V in C-PCM": -30.1}, "energy_without_thermal_terms_by_ωB97M-V_kJ_per_mol": -101.9, "centre": "Si6", "centre's_charge": 2.04, "centre's_neighbours": [{"atoms": "Si6–O5", "group": "OH(Al), which leaves", "length_ang": 4.625, "bond_order": 0, "charge": -0.94, "hydrogen_bonds_accepted": 1}, {"atoms": "Si6–F7", "group": "F", "length_ang": 1.637, "bond_order": 0.59, "charge": -0.6, "hydrogen_bonds_accepted": 0}, {"atoms": "Si6–F8", "group": "F", "length_ang": 1.682, "bond_order": 0.53, "charge": -0.65, "hydrogen_bonds_accepted": 0}, {"atoms": "Si6–F9", "group": "F", "length_ang": 1.74, "bond_order": 0.47, "charge": -0.61, "hydrogen_bonds_accepted": 1}, {"atoms": "Si6–F10", "group": "F", "length_ang": 1.649, "bond_order": 0.57, "charge": -0.59, "hydrogen_bonds_accepted": 1}, {"atoms": "Si6–O13", "group": "OH", "length_ang": 1.637, "bond_order": 0.77, "charge": -0.94, "hydrogen_bonds_accepted": 0}]}], "barrier": {"at_25_C_kJ_per_mol": {"ωB97M-V": 30.5, "PBE0-D3(BJ)": 32.4, "r²SCAN-D4": 30.4, "LC-ωPBE-D3(BJ)": 34.2, "ωB97M-V in C-PCM": 31.6}, "range_over_the_methods_kJ_per_mol": 3.8, "that_range_as_percent_of_ωB97M-V's_barrier": 12, "by_ωB97M-V_it_runs": "from intermediate 3 to saddle 5", "its_parts_by_ωB97M-V_kJ_per_mol": {"energy_in_a_vacuum": 1.8, "the_continuum": 31.9, "zero_point_energy": -1.6, "thermal_enthalpy": -0.2, "minus_T_times_entropy": -1.3}, "the_same_rise_by_the_structures'_B3LYP-D4_kJ_per_mol": 30.7}, "rates": [{"celsius": 25, "barrier_by_ωB97M-V_kJ_per_mol": 30.5, "log10_of_the_rate_per_second_with_1_mol_per_L_of_etchant": {"ωB97M-V": 7.4, "PBE0-D3(BJ)": 7.1, "r²SCAN-D4": 7.5, "LC-ωPBE-D3(BJ)": 6.8, "ωB97M-V in C-PCM": 7.3}}, {"celsius": 80, "barrier_by_ωB97M-V_kJ_per_mol": 30.7, "log10_of_the_rate_per_second_with_1_mol_per_L_of_etchant": {"ωB97M-V": 8.3, "PBE0-D3(BJ)": 8.0, "r²SCAN-D4": 8.3, "LC-ωPBE-D3(BJ)": 7.8, "ωB97M-V in C-PCM": 8.2}}], "another_path": {"mechanism": "associative: the centre takes a new group, and the bond breaks afterwards", "points": ["the reactants' complex", "saddle 1", "intermediate 1", "saddle 2", "intermediate 2", "saddle 3", "intermediate 3", {"point": "saddle 6", "what": "Between the two ends of its descents, Si6–O5 breaks and H17 moves from O13 to O4.", "unstable_mode_per_cm": "88i", "that_mode_mostly_changes": ["O5–Si6"], "free_energy_at_25_C_kJ_per_mol": {"ωB97M-V": 9.1, "PBE0-D3(BJ)": 12.7, "r²SCAN-D4": 1.8, "LC-ωPBE-D3(BJ)": 16.2, "ωB97M-V in C-PCM": -7.5}, "energy_without_thermal_terms_by_ωB97M-V_kJ_per_mol": -71.0, "centre": "Si6", "centre's_charge": 2.03, "centre's_neighbours": [{"atoms": "Si6–O5", "group": "OH(Al), which leaves", "length_ang": 2.854, "bond_order": 0.07, "charge": -0.96, "hydrogen_bonds_accepted": 0}, {"atoms": "Si6–F7", "group": "F", "length_ang": 1.659, "bond_order": 0.57, "charge": -0.61, "hydrogen_bonds_accepted": 0, "angle_from_the_leaving_atom": 72}, {"atoms": "Si6–F8", "group": "F", "length_ang": 1.684, "bond_order": 0.53, "charge": -0.64, "hydrogen_bonds_accepted": 0, "angle_from_the_leaving_atom": 86}, {"atoms": "Si6–F9", "group": "F", "length_ang": 1.638, "bond_order": 0.58, "charge": -0.61, "hydrogen_bonds_accepted": 0, "angle_from_the_leaving_atom": 175}, {"atoms": "Si6–F10", "group": "F", "length_ang": 1.68, "bond_order": 0.53, "charge": -0.64, "hydrogen_bonds_accepted": 0, "angle_from_the_leaving_atom": 83}, {"atoms": "Si6–O13", "group": "OH", "length_ang": 1.694, "bond_order": 0.65, "charge": -0.87, "hydrogen_bonds_accepted": 1, "angle_from_the_leaving_atom": 78}], "other_changing_bonds": [{"atoms": "O4–H17", "length_ang": 1.045, "bond_order": 0.61}, {"atoms": "O13–H17", "length_ang": 1.463, "bond_order": 0.21}]}, "the products' complex"], "barrier_at_25_C_kJ_per_mol": {"ωB97M-V": 39.3, "PBE0-D3(BJ)": 41.4, "r²SCAN-D4": 39.4, "LC-ωPBE-D3(BJ)": 41.5, "ωB97M-V in C-PCM": 38.6}}, "net_reaction": {"about": "That bond's reaction with the neutral reagent, between separate molecules in the continuum with no explicit water, each at 1 mol/L but for water, which is pure. Against eight measured equilibria, ωB97M-V's net reactions are 28 kJ/mol (109%) too favourable for the four in which HF replaces a borate's OH, and 6 (47%) off on average for the rest. Against the NBS tables (Wagman et al., J. Phys. Chem. Ref. Data 11, Suppl. 2, 1982), ωB97M-V in SMD hydrates a lone HF 14 kJ/mol (43%) too weakly, and a water 4 kJ/mol (16%) too strongly, which by itself makes the side with HF too high.", "smiles": "F + [OH][Al]([OH])(<-[OH2])[O][Si](F)(F)F >> F[Si](F)(F)F + [OH][Al]([OH])([OH])<-[OH2]", "free_energy_at_25_C_kJ_per_mol": {"ωB97M-V": 15.4, "PBE0-D3(BJ)": 17.3, "r²SCAN-D4": 12.5, "LC-ωPBE-D3(BJ)": 19.8, "CCSD(T)": 14.5, "ωB97M-V in C-PCM": 19.0}, "energy_without_thermal_terms_by_ωB97M-V_kJ_per_mol": 29.6}, "starts_in_the_search": 10200, "series": ["SiF₃ bound to a metal through O, in which what changes is the group that leaves", "SiF₃–OAl(OH)₂(H₂O) with each etchant"], "structures_ang": {"the separate cluster": ["O 1.405 0.826 1.718", "Al -0.058 0.468 0.868", "O -1.600 0.454 1.650", "O -0.196 1.809 -0.448", "O 0.146 -1.024 -0.011", "Si 0.246 -2.004 -1.217", "F -0.971 -3.029 -1.301", "F 0.281 -1.276 -2.635", "F 1.555 -2.912 -1.174", "H 1.425 1.574 2.329", "H -1.845 1.190 2.227", "H -0.971 1.849 -1.036", "H 0.582 2.076 -0.970"], "the reactants' complex": ["O 0.717 0.669 1.141", "Al 0.123 -0.990 0.773", "O -1.389 -1.287 1.607", "O 1.421 -2.138 0.994", "O -0.285 -1.021 -0.942", "Si -0.358 -0.265 -2.303", "F 0.154 -1.147 -3.529", "F 0.503 1.076 -2.364", "F -1.838 0.175 -2.707", "F 2.831 1.348 0.369", "O -1.202 2.444 0.496", "O -3.160 0.548 0.674", "O 3.373 -1.083 -0.723", "H 0.057 1.388 0.936", "H -1.388 -1.315 2.574", "H 1.763 1.016 0.762", "H 1.774 -2.280 1.883", "H -1.967 1.812 0.480", "H -1.093 2.737 -0.421", "H -3.482 0.220 -0.179", "H -2.573 -0.173 1.025", "H 3.270 -0.158 -0.403", "H 2.749 -1.575 -0.143"], "saddle 1": ["O 0.631 2.753 1.973", "Al 0.514 1.440 0.839", "O -0.920 0.350 1.181", "O -0.443 -2.040 -1.773", "O 1.819 0.279 0.982", "Si 2.369 -1.196 1.069", "F 2.098 -2.068 2.387", "F 2.450 -2.097 -0.255", "F 3.975 -0.991 1.280", "F 0.149 -1.815 0.777", "O -1.357 0.514 -2.354", "O 0.258 2.035 -0.783", "O -3.071 0.696 -0.276", "H 0.899 2.554 2.880", "H -0.596 -0.622 1.041", "H -0.175 -1.989 -0.818", "H -1.788 0.477 0.683", "H 0.366 -2.282 -2.248", "H -0.720 1.098 -1.869", "H -1.007 -0.398 -2.210", "H 0.804 2.754 -1.128", "H -3.685 -0.054 -0.248", "H -2.570 0.601 -1.132"], "intermediate 1": ["O 1.561 1.017 2.486", "Al 1.161 0.148 1.030", "O 2.396 -0.876 0.319", "O 0.743 1.407 -0.264", "O -0.257 -0.805 1.283", "Si -1.733 -1.160 0.747", "F -1.246 -2.622 -0.029", "F -2.263 -0.636 -0.718", "F -2.738 -2.050 1.686", "F -2.460 0.263 1.426", "O 0.996 -2.189 -1.631", "O 0.505 0.299 -2.612", "O -1.506 2.592 0.397", "H 2.359 1.562 2.497", "H 3.251 -0.491 0.081", "H -1.932 1.822 0.836", "H -0.083 1.948 -0.051", "H 1.596 -1.796 -0.947", "H 0.197 -2.437 -1.122", "H 0.629 1.037 -1.203", "H -0.400 0.365 -2.955", "H 0.619 -0.655 -2.350", "H -1.397 3.258 1.094"], "saddle 2": ["O 1.993 0.643 0.998", "Al 0.313 1.161 0.849", "O -0.127 1.961 2.337", "O 0.088 2.045 -0.658", "O -0.707 -0.328 0.546", "Si -2.297 -0.682 0.947", "F -2.053 -2.311 0.601", "F -2.701 -1.072 2.482", "F -3.470 -0.629 -0.191", "F -2.596 0.947 1.301", "O 0.082 0.479 -2.845", "O 2.882 -1.399 -0.468", "O 0.333 -1.637 -1.218", "H 2.338 0.565 1.898", "H -1.077 2.087 2.468", "H 0.055 1.117 -2.078", "H 0.585 2.865 -0.781", "H 0.250 -0.951 -1.940", "H -0.783 0.556 -3.274", "H 2.618 -0.638 0.124", "H 3.190 -2.097 0.130", "H 1.307 -1.664 -0.995", "H -0.225 -1.017 -0.232"], "intermediate 2": ["O 1.819 1.217 0.992", "Al 1.480 -0.415 0.441", "O 2.927 -1.158 -0.186", "O 0.656 -1.170 1.797", "O 0.230 -0.221 -0.923", "Si -0.557 -1.476 -1.742", "F -1.486 -0.363 -2.579", "F 0.407 -2.560 -0.876", "F 0.027 -2.072 -3.141", "F -1.897 -2.167 -1.127", "O -0.584 2.425 1.478", "O -0.599 2.167 -1.200", "O -1.800 -0.035 2.048", "H 2.337 1.791 0.413", "H 2.831 -2.017 -0.616", "H 0.561 -2.132 1.778", "H -0.931 -0.509 1.958", "H 0.335 2.060 1.403", "H -1.115 1.632 1.722", "H -0.720 2.390 -0.235", "H -1.484 2.192 -1.593", "H -2.320 -0.322 1.282", "H -0.117 0.743 -1.093"], "saddle 3": ["O 1.880 1.218 1.021", "Al 1.424 -0.377 0.436", "O 2.838 -1.131 -0.255", "O 0.557 -1.222 1.709", "O 0.114 -0.130 -0.842", "Si -0.661 -1.330 -1.800", "F -1.809 -0.198 -2.223", "F 0.358 -2.436 -1.055", "F 0.082 -1.374 -3.245", "F -1.823 -2.491 -1.844", "O -0.067 2.956 1.576", "O -0.830 2.260 -0.918", "O -2.030 -1.334 0.911", "H 2.588 1.684 0.556", "H 2.698 -1.976 -0.702", "H 0.815 -1.067 2.627", "H -1.122 -1.329 1.306", "H 0.682 2.306 1.456", "H -0.624 2.578 2.272", "H -0.683 2.598 0.005", "H -1.791 2.237 -1.043", "H -2.311 -2.259 0.949", "H -0.285 0.815 -0.897"], "intermediate 3": ["O 1.469 1.712 -0.330", "Al -0.284 1.706 -0.168", "O -0.989 3.198 0.409", "O -1.010 1.264 -1.705", "O -0.601 0.434 1.102", "Si -0.882 -1.396 1.269", "F -2.020 -1.052 2.462", "F 0.374 -1.424 2.395", "F -2.021 -1.308 0.038", "F -1.114 -3.057 1.421", "O -0.127 -1.107 -2.513", "O 2.719 -0.548 0.186", "O 0.390 -1.679 -0.026", "H 1.871 2.302 -0.981", "H -0.639 3.590 1.219", "H -1.972 1.331 -1.784", "H 1.316 -1.299 0.124", "H -0.514 -0.206 -2.312", "H -0.853 -1.625 -2.892", "H 2.342 0.364 0.012", "H 3.077 -0.516 1.087", "H 0.147 -1.518 -0.996", "H -0.678 0.833 1.983"], "saddle 4": ["O 2.819 1.721 -0.396", "Al 1.508 0.671 0.046", "O 1.893 -0.256 1.474", "O 0.931 -0.451 -1.220", "O -0.014 1.670 0.193", "Si -1.814 1.368 -0.125", "F -3.423 1.035 -0.485", "F -2.202 2.267 1.245", "F -1.695 -0.047 0.824", "F -1.821 2.768 -1.069", "O -0.085 -2.068 1.837", "O 0.817 -3.065 -0.542", "O -1.292 0.397 -1.576", "H 2.690 2.342 -1.125", "H 2.323 0.183 2.221", "H -0.214 -0.100 -1.473", "H 0.929 -1.429 -1.040", "H 0.692 -1.452 1.842", "H -0.803 -1.482 1.530", "H 0.418 -2.845 0.339", "H 0.131 -3.555 -1.020", "H -1.932 -0.289 -1.819", "H 0.145 2.615 0.341"], "intermediate 4": ["O 2.745 1.701 -0.502", "Al 1.478 0.664 0.067", "O 1.920 -0.152 1.543", "O 0.920 -0.514 -1.209", "O -0.089 1.507 0.352", "Si -1.905 1.277 -0.167", "F -3.541 1.108 -0.549", "F -2.273 2.080 1.282", "F -1.900 -0.221 0.654", "F -1.814 2.764 -0.982", "O -0.138 -1.916 1.922", "O 0.771 -2.991 -0.401", "O -1.363 0.422 -1.607", "H 2.626 2.170 -1.339", "H 2.831 -0.452 1.663", "H -0.043 -0.223 -1.488", "H 0.885 -1.496 -0.963", "H 0.658 -1.328 1.928", "H -0.831 -1.339 1.541", "H 0.372 -2.755 0.479", "H 0.092 -3.505 -0.866", "H -1.348 0.999 -2.385", "H -0.053 2.202 1.027"], "saddle 5": ["O 3.207 1.290 -0.500", "Al 1.663 0.757 0.117", "O 1.920 -0.131 1.611", "O 0.882 -0.372 -1.124", "O 0.374 1.923 0.253", "Si -2.405 1.119 -0.254", "F -3.979 0.737 -0.471", "F -2.356 1.884 1.204", "F -2.032 -0.323 0.546", "F -2.517 2.625 -0.999", "O -0.136 -1.884 1.888", "O 0.817 -2.894 -0.445", "O -1.521 0.526 -1.572", "H 3.222 1.762 -1.343", "H 2.783 -0.542 1.755", "H -0.066 -0.099 -1.340", "H 0.878 -1.366 -0.938", "H 0.633 -1.256 1.885", "H -0.864 -1.354 1.512", "H 0.407 -2.696 0.439", "H 0.156 -3.414 -0.928", "H -1.437 1.169 -2.292", "H 0.369 2.539 0.996"], "the products' complex": ["O 0.668 -2.361 -0.289", "Al 1.578 -1.070 0.479", "O 3.264 -1.481 0.630", "O 1.335 0.241 -0.796", "O 0.847 -0.354 1.903", "Si -2.476 -0.428 -1.313", "F -3.075 -0.569 -2.830", "F -4.032 -0.573 -0.690", "F -0.922 -0.147 -2.044", "F -2.371 1.091 -0.680", "O 1.342 2.686 0.047", "O -0.707 1.827 1.592", "O -1.944 -1.718 -0.456", "H 0.756 -3.259 0.057", "H 3.805 -0.971 1.248", "H 1.391 1.219 -0.516", "H 0.502 0.140 -1.326", "H 1.061 3.327 -0.624", "H 0.551 2.548 0.635", "H -1.362 1.582 0.917", "H -0.196 0.992 1.765", "H -0.977 -1.949 -0.476", "H 0.961 -0.773 2.767"], "saddle 6": ["O -2.957 -1.969 0.647", "Al -1.453 -1.281 0.099", "O -0.798 -2.198 -1.244", "O -1.770 0.457 -0.471", "O -0.178 -0.997 1.252", "Si 0.663 1.664 1.849", "F 0.819 0.743 3.220", "F 2.205 1.153 1.404", "F 1.133 3.153 2.341", "F -0.958 1.871 2.238", "O 1.973 1.137 -1.739", "O 1.728 -1.568 -1.917", "O 0.227 1.793 0.217", "H -3.462 -1.491 1.319", "H -1.362 -2.389 -2.006", "H -2.073 0.639 -1.375", "H -0.979 1.097 -0.233", "H 1.891 0.150 -1.823", "H 1.659 1.488 -2.586", "H 0.797 -1.824 -1.670", "H 2.290 -1.998 -1.256", "H 0.931 1.577 -0.450", "H -0.324 -1.207 2.182"]}, "run_times": ["search by a learned potential (OrbMol-v2) plus a model of solvation, 6 runs (10 to 23 atoms): 97 to 1,948 s each on 16 vCPUs (AMD EPYC, Intel Xeon).", "convergence of saddles, with the descents to their ends, by B3LYP-D4 in C-PCM water, in PySCF, 7 runs (23 atoms): 189 to 850 s each on 8 vCPUs (AMD EPYC, Intel Xeon).", "relaxation of the lowest candidates by B3LYP-D4 in C-PCM water, in PySCF, 7 runs (23 atoms): 95 to 732 s each on 8 vCPUs (AMD EPYC, Intel Xeon).", "vibrations by B3LYP-D4 in C-PCM water, in PySCF, 13 runs (13 to 23 atoms): 168 to 1,326 s each on 16 vCPUs (AMD EPYC, Intel Xeon).", "def2-TZVPD single points in PySCF, in four functionals in SMD water, and in ωB97M-V also in C-PCM and a vacuum, 18 runs (2 to 23 atoms): 11 to 1,640 s each on 4 vCPUs (AMD EPYC, Intel Xeon).", "relaxation of the lowest candidates by B3LYP-D4 in C-PCM water, in PySCF, 5 runs (2 to 13 atoms): 12 to 320 s each on 4 vCPUs (AMD EPYC, Intel Xeon).", "vibrations by B3LYP-D4 in C-PCM water, in PySCF, 4 runs (2 to 10 atoms): 7 to 184 s each on 4 vCPUs (AMD EPYC, Intel Xeon).", "search by a learned potential (OrbMol-v2) plus a model of solvation, 3 runs (2 to 10 atoms): 11 to 229 s each on 4 vCPUs (AMD EPYC, Intel Xeon)."]}